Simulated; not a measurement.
{"formula": "Ga3Sn2", "space_group": "R-3m", "property": "electric field gradients and quadrupole couplings", "method": {"name": "r²SCAN", "program": "dft", "known_error": "In our tests on 74 crystals, 83 quadrupole couplings of various elements lay typically 10% from the measured ones, and within 25% four times in five, though small ones can be far off."}, "notes": ["The gradients are for atoms at rest. Vzz is the tensor's principal value of largest size. A coupling is the size of eQVzz/h, for the isotope's tabulated quadrupole moment Q (Stone, IAEA, INDC(NDS)-0833, 2021). A site's number counts its element's sites in the structure's order.", "Spin–orbit coupling is left out, which can move the gradients at and beside Sn. In our tests it moved some heavy elements' by next to nothing, and Bi's in Bi₂Se₃ by over half.", "The remaining notes are on the crystal's structure and ground state.", "r²SCAN puts grey tin, the reference for Sn, about 0.1 eV per atom too far below white tin, the metal (against the real difference in Mehl et al., arXiv:2010.07168). So a metal's formation energy can be about 0.1 eV too high for each Sn atom, as our fit to measured intermetallics also finds, with a wide scatter. That changes its energy above the hull only where elemental Sn is a competing phase."], "caution": "Some of these results are doubtful; see the notes after them.", "values": {"sites": {"Ga1": {"Vzz_1e21_V_per_m2": 4.96, "asymmetry": 0.0, "Vzz_axis": "along c", "isotope": "69Ga", "quadrupole_coupling_size_MHz": 20.5, "highest_NQR_line_MHz": 10.3}, "Ga2": {"Vzz_1e21_V_per_m2": 1.8, "asymmetry": 0.0, "Vzz_axis": "along c", "isotope": "69Ga", "quadrupole_coupling_size_MHz": 7.43, "highest_NQR_line_MHz": 3.71}, "Sn": {"Vzz_1e21_V_per_m2": -3.1, "asymmetry": 0.0}}}, "structure": {"cell": {"a": 4.025, "c": 24.083}, "sites": [["Ga", "3a", 0, 0, 0], ["Ga", "6c", 0, 0, 0.3876], ["Sn", "6c", 0, 0, 0.2086]], "relaxed_in": "r²SCAN", "starting_structure": "a calculated one from the Alexandria database"}, "ground_state": {"method": "r²SCAN", "program": "dft", "energy_above_hull_meV_per_atom": 144, "magnetic_order": "none"}, "notes_on_the_results": {"notes": ["By Löwdin's projections, Ga1's p orbital along the axis of Vzz holds 0.59 electrons, and the two across it 0.68 each on average; Ga2's p orbital along the axis of Vzz holds 0.63 electrons, and the two across it 0.66 each on average. These counts move charge from anions to cations, so they compare only between sites with like neighbours, and to about 0.03 electron. In our tests an imbalance of under 0.2 electron followed the gradient poorly.", "At Sn, a coarser mesh of k-points may change the gradient by up to a quarter, or by 0.04 × 10²¹ V/m² where it is small."]}, "run_times": {"this_property": ["r²SCAN single point with electric field gradients (5 atoms, 4,000 k-points): 7 s on 16 vCPUs (AMD EPYC).", "r²SCAN single point with electric field gradients (5 atoms, 2,048 k-points): 25 s on 4 vCPUs (Intel Xeon).", "r²SCAN single point (5 atoms, 864 k-points): 14 s on 4 vCPUs (AMD EPYC).", "Together these used 4.5 vCPU-minutes."]}}